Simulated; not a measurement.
{"formula": "CaSiP2", "space_group": "I-42d", "property": "surface energy and band edges", "of": {"face": "(1 1 0)", "termination": "P, with CaSi at 0.36 Å beneath it as cut"}, "method": {"name": "r²SCAN on a slab, with HSE06 for the band edges that are marked so", "program": "dft", "known_error": "In our tests on ten faces, ionisation energies were on average 0.4 eV off in HSE06 and 0.8 in r²SCAN, and up to 1.1 and 1.7 too low (MgO), and seven faces' affinities 0.3 and 0.4 eV off on average, and up to 0.9 and 1.2; the surface energy is untested."}, "notes": ["The band edges are the crystal's own, and leave out the face's states in the gap.", "The slab is bare and stoichiometric. A learned potential (PET-OMat) chose its cut and starting positions, from which r²SCAN relaxed it, with its middle held. A reconstruction may have been missed.", "The remaining notes are on the crystal's structure and ground state.", "The gap in r²SCAN is typically 20 to 30% too narrow, by our tests."], "caution": "The crystal's structure or ground state is in some doubt; see the notes after the results.", "structure": {"cell": {"a": 6.594, "c": 7.969}, "sites": [["Ca", "4a", 0, 0, 0], ["Si", "4b", 0, 0, 0.5], ["P", "8d", 0.3278, 0.25, 0.125]], "relaxed_in": "r²SCAN", "starting_structure": "a calculated one from the Alexandria database", "slab": {"atoms": 40, "thickness_A": 23.3, "surface_cell": {"a": 6.13, "b": 6.13, "gamma": 99.0}}}, "values": {"surface_energy_J_per_m2": 0.73, "ionisation_energy_eV": 4.26, "electron_affinity_eV": 2.62, "ionisation_energy_hse06_eV": 4.46, "electron_affinity_hse06_eV": 2.41, "gap_at_face_eV": 1.17, "empty_surface_states_below_conduction_bottom_eV": 0.48, "tensile_surface_stress_averaged_over_directions_N_per_m": 1.1, "outer_atoms_move_out_from_slab_middle_A": {"P": 0.19}}, "ground_state": {"method": "r²SCAN", "program": "dft", "energy_above_hull_meV_per_atom": 27, "magnetic_order": "none"}, "notes_on_the_results": {"notes": ["The cut breaks 5.4 Ca–P (2.90 Å) and 5.4 Si–P (2.24 Å) bonds per nm², besides 5.4 Ca–P (3.60 Å) contacts, for the two new faces together.", "The remaining notes are on the crystal's structure and ground state.", "Another structure of this formula, one from the Materials Project in space group P4_12_12, lies 13 meV per atom below the crystal."]}, "run_times": {"this_property": ["The learned potential PET-OMat, first guess at the structure, which DFT may not use (8 atoms): 10 s on 4 vCPUs (AMD EPYC).", "The learned potential PET-OMat, screening and relaxations of candidate slabs, 3 runs (at most 128 atoms): from 85 s (1 face) to 7.9 min (13 faces) on 16 vCPUs, summing to 12 min.", "r²SCAN relaxation in a fixed cell, 6 runs (cell with vacuum): from 19 s (24 atoms, 9 k-points, 6 steps) to 1.9 min (64 atoms, 12 k-points, 9 steps) on 16 vCPUs (Intel Xeon), summing to 5.6 min.", "r²SCAN single point, 10 runs: from 9 s (24 atoms, 4 k-points, cell with vacuum) to 99 s (8 atoms, 1,053 k-points) on 4 vCPUs (Intel Xeon), summing to 5.9 min.", "r²SCAN single point, 10 runs: from 24 s (48 atoms, 6 k-points, cell with vacuum) to 3.6 min (64 atoms, 54 k-points, cell with vacuum) on 16 vCPUs (Intel Xeon), summing to 12 min.", "r²SCAN single point with band energies, 3 runs (cell with vacuum): from 57 s (40 atoms, 16 k-points, bands at 20 k-points) to 1.9 min (64 atoms, 15 k-points, bands at 14 k-points) on 16 vCPUs (Intel Xeon), summing to 4.2 min.", "r²SCAN single point with band energies (8 atoms, 75 k-points, bands at 1 k-point): 8 s on 4 vCPUs (Intel Xeon).", "HSE06 single point with band energies (8 atoms, 75 k-points, bands at 4 k-points): 21 s on 16 vCPUs (Intel Xeon).", "HSE06 single point, 3 runs (cell with vacuum): from 24 s (24 atoms, 4 k-points) to 3.5 min (48 atoms, 6 k-points) on 16 vCPUs (Intel Xeon), summing to 4.4 min.", "Together these used 11 vCPU-hours.", "These runs were for 5 cuts of its faces together."]}}